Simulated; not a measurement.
{"formula": "Ba2SmCu3O6", "space_group": "P4/mmm", "property": "effective masses", "method": {"name": "r²SCAN without spin–orbit coupling or phonons, as the bare bands' conductivity masses, averaged over each edge's carriers at 300 K", "program": "Our DFT code and BoltzTraP2 26.3.1", "known_error": "Our tests don't cover masses that fail their checks, or that are from a gap under 0.1 eV."}, "notes": ["Carrier masses, by BoltzTraP2 on our DFT code's bands in r²SCAN without spin–orbit coupling, whose gap is 0.08 eV. They are averaged over the carriers in all of a band edge's valleys at 300 K, with one relaxation time. The figures in these notes are only a guide, and aren't given as values.", "Values are capped at 50 mₑ. A heavier mass is only rough, and the interpolation's noise can make it far too light.", "The remaining notes are on the crystal's structure and ground state.", "Sm is calculated as trivalent, with its 4f electrons held in the core, so their moment and levels are left out. Its PAW file is pslibrary's, regenerated with an added f projector that was set by agreement with VASP.", "r²SCAN can choose the wrong magnetic order, or give one to a crystal that really has none."], "caution": "Some of these results are doubtful; see the notes after them.", "values": {"electron_mass_mₑ": null, "hole_mass_mₑ": null}, "structure": {"cell": {"a": 3.871, "c": 11.91}, "sites": [["Ba", "2g", 0, 0, 0.3079], ["Sm", "1a", 0, 0, 0], ["Cu", "1d", 0.5, 0.5, 0.5], ["Cu", "2h", 0.5, 0.5, 0.1403], ["O", "2h", 0.5, 0.5, 0.3491], ["O", "4i", 0, 0.5, 0.1254]], "relaxed_in": "r²SCAN", "starting_structure": "a calculated one from the Materials Project"}, "ground_state": {"method": "r²SCAN", "program": "our DFT code", "energy_above_hull_meV_per_atom": 0, "magnetic_order_without_4f_moments": "antiferromagnetic"}, "notes_on_the_results": {"notes": ["Electrons: 0.65 mₑ in the ab plane and 23.0 along c, with a harmonic mean of 0.96. Their density-of-states mass, with all bands and valleys, is 2.21 mₑ. Two bands of one spin meet at the edge.", "Holes: 2.16 mₑ in the ab plane and over 1200 along c, with a harmonic mean of 3.23. Their density-of-states mass, with all bands and valleys, is 9.62 mₑ. Two bands of one spin meet at the edge.", "The magnetic cell is twice as large as the crystal's primitive cell. That folds the bands, so the next band can be the same one, brought from another wavevector.", "With a gap under 0.1 eV the masses are unsure, since a slight error in the levels could close it, or change a light mass greatly.", "The remaining notes are on the crystal's structure and ground state.", "Without a U, the gap in r²SCAN of a compound with moments on an open d shell can be several times too narrow."]}, "run_times": {"this_property": ["Our DFT code, r²SCAN single point with band energies, 7 runs (24 atoms, 294 k-points, spin-polarised): from 28 s (bands at 2 k-points) to 93 s (bands at 320 k-points) on 16 vCPUs (AMD EPYC), summing to 7.8 min.", "BoltzTraP2, band interpolation and Boltzmann transport (24 atoms, 16 bands, 462 irreducible k-points): 13 s on 4 vCPUs (AMD EPYC).", "Together these used 2.1 vCPU-hours."]}}